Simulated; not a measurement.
{"formula": "BaSn5", "space_group": "P6/mmm", "property": "relaxed structure and ground state", "method": {"name": "MS2", "program": "VASP 6.6.1", "in_general": "The crystal is relaxed with density functional theory in VASP, a plane-wave PAW code, using MS2, a meta-GGA functional, with spin. DFT starts from a learned potential's guess (PET-MAD or PET-OMat) where that lies near the starting structure, and from the starting structure too where the guess goes far. A few collinear magnetic orders are tried wherever a moment survives, and the relaxation keeps the starting symmetry unless such an order lowers it. All this is at 0 K, for perfectly ordered crystals, without zero-point energy, spin–orbit coupling, a Hubbard U or long-range dispersion forces. VASP gives the energies, forces and stresses, and our own optimiser moves the atoms and the cell, with the stress corrected for the finite cutoff. In our tests, runs on one structure settled in states up to 0.17 eV per atom apart, and volumes were up to 8% too small."}, "structure": {"cell": {"a": 5.348, "c": 7.081}, "sites": [["Ba", "1a", 0, 0, 0], ["Sn", "1b", 0, 0, 0.5], ["Sn", "4h", "1/3", "2/3", 0.2908]], "relaxed_in": "MS2", "starting_structure": "a calculated one from the Materials Project", "before_relaxation": {"space_group": "P6/mmm", "cell": {"a": 5.387, "c": 7.313}, "sites": [["Ba", "1a", 0, 0, 0], ["Sn", "1b", 0, 0, 0.5], ["Sn", "4h", "1/3", "2/3", 0.296]]}}, "values": {"volume_Å3_per_atom": 29.23, "density_g_per_cm3": 6.92, "formation_energy_eV_per_atom": -0.353, "band_gap_eV": 0.0, "magnetic_order": "none"}, "notes_on_the_results": {"notes": ["Relaxed BaSn₅: space group P6/mmm, 6 atoms in the primitive cell, 29.23 Å³ per atom, 6.92 g/cm³", "Neighbours: Ba has 14 Sn (2 at 3.54 and 12 at 3.71 Å). Sn1 has 12 Sn at 3.42 Å and 2 Ba at 3.54 Å. Sn2 has 7 Sn (1 at 2.96, 3 at 3.09 and 3 at 3.42 Å) and 3 Ba at 3.71 Å.", "Formation energy: −0.353 eV per atom, from bcc Ba (space group Im-3m) and white Sn (space group I4_1/amd; MS2 puts this form 43 meV per atom lower than grey Sn).", "Magnetism: no moments survive from a start with parallel spins.", "Band gap (MS2): none, so it is a metal. The density of states at the Fermi level, averaged over about 0.1 eV, is 0.50 per eV per atom."]}, "run_times": {"this_calculation": ["VASP, MS2 single point, 2 runs (6 atoms): 2.3 min (48 k-points, spin-polarised, light settings) and 5.7 min (384 k-points) on 4 vCPUs (AMD EPYC).", "The learned potential PET-OMat, finite-difference Hessian to precondition DFT's relaxation, 2 runs (6 atoms): 11 to 13 s each on 4 vCPUs (AMD EPYC).", "VASP, MS2 relaxation, 2 runs (6 atoms, 4 steps): 6.0 min (144 k-points) and 7.3 min (384 k-points) on 16 vCPUs.", "VASP, MS2 single point with band energies (6 atoms, 384 k-points, bands at 78 k-points): 6.1 min on 16 vCPUs (Intel Xeon).", "Together these used 5.7 vCPU-hours."]}}